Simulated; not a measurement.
{"fragment": "AlH2I", "formula": "AlH2I", "face": "Al₃Sc(111)", "about": "Part of a network of reactions for the thermal atomic layer deposition of Al3Sc on itself. The slab was cut from the crystal at rev-vdW-DF2's lattice (a = 4.094 Å), and is 7.3 Å thick, with its lowest 50% of atoms held and Al and Sc outermost. In rev-vdW-DF2 it had the lowest surface energy of 9 endings of 5 low-index faces that aren't polar, each in its smallest cell, at chemical potentials midway between those of the film's equilibria with its two neighbouring solids. In rev-vdW-DF2's tests of this slab with Cl, CO and an adatom, a finer k-mesh than the energies' moved an energy of adsorption by up to 0.03 eV (2.3%), a wider cell (where the site was the same) by 0.04 eV (2.8%), and more held layers by 0.11 eV (7.6%), where the percentages are of those energies' mean size.", "method": "Plane-wave PAW DFT. rev-vdW-DF2 made the structures and vibrations, from starts that learned potentials proposed, and r²SCAN+rVV10, optB88-vdW and RPBE are single points on those structures. optB88-vdW is close kin to rev-vdW-DF2, so their agreement shows little, and RPBE has no dispersion, so it binds large fragments too weakly. A star marks what is adsorbed. Each fragment is alone in its cell on a clean face, where a film that grows is crowded and rough. Energies are electronic, with no zero-point energy unless they say so. The slab is Al48Sc16, with its lowest 32 atoms held, in a cell of 1.16 nm² by 25 Å, with a dipole correction. Its k-mesh is 2×2 shifted for structures and 3×3 shifted for energies, which are extrapolated from a Gaussian smearing of 0.2 eV. Each energy had a search for lower electronic states. rev-vdW-DF2's also tested for a magnet, and the other methods have spin only where it found one. Free molecules and solids were relaxed in rev-vdW-DF2 too, in cells and meshes of their own, and each method has one cutoff for them and the slab. Atoms count as bonded within 1.22 times the sum of their covalent radii plus 0.1 Å, and hollows of different stacking aren't told apart. Wavenumbers are with the slab held still, so by the reduced mass the stretch of a bond to one of its atoms is too low, by up to about half where that atom is much the lighter.", "search": "The learned potential PET-MAD relaxed 40 starts, which were made by docking it at random sites. It then tried 16 changes to the lowest. Another learned potential relaxed 96 more starts. DFT relaxed 5 of the proposed structures.", "known_errors": ["Against 9 binding energies of H, O and small molecules on Ru, Rh and Ir, derived from measurements, the mean absolute error was 0.33 eV (29% of the mean size) in rev-vdW-DF2, 0.49 (43%) in r²SCAN+rVV10, 0.33 (29%) in optB88-vdW and 0.29 (25%) in RPBE. In rev-vdW-DF2, all of them were too strong. RPBE's error is mostly that of NH₃ and two alkanes, which it binds too weakly or not at all. In rev-vdW-DF2, 7 differences between them of over 0.2 eV (0.61 on average) were 25% off, and 100% had the right sign. So rev-vdW-DF2 missed our pass mark (0.2 eV and 25%, with differences under 50% off and 85% right in sign). Trends between faces are barely tested. No measured case had a halogen, a precursor or a large ligand, or was on Mo or a compound.", "In all 26 whole reactions that were checked against tabulated enthalpies (of metal halides, carbonyls and RuO₄), all four methods put the way from the gaseous precursor to the film too far uphill, by a mean 1.6 to 1.9 eV a molecule (47% to 57% of the mean size). Their spread doesn't show this error, and how it's shared among the steps is unknown.", "A random 75 early fragments were searched again, about three times as hard and from another seed. In rev-vdW-DF2 that found a state over 0.1 eV lower (3% of a mean formation energy) in 6 of them, by at most 0.8 eV. The larger ones among them had had about 50 to 65 starts on PET-MAD, where later ones have 112."], "first_starts_that_became_something_else_on_PET-MAD": {"AlH2* + I*": 9, "AlHI* + H*": 7, "AlH* + H* + I*": 1, "Al* + 2 H* + I*": 1}, "adsorption_energy_eV": {"reaction": "AlH2I(g) → AlH2I*", "rev-vdW-DF2": -1.91, "r²SCAN+rVV10": -2.06, "optB88-vdW": -1.87, "RPBE": -1.18, "range": "0.88 eV, 50% of their mean size (0.19 eV without RPBE)", "signs": "agree"}, "formation_energy_eV": {"reaction": "Al(solid) + HI(g) + 0.5 H2(g) → AlH2I*", "rev-vdW-DF2": -1.96, "r²SCAN+rVV10": -2.05, "optB88-vdW": -2.12, "RPBE": -1.3, "range": "0.82 eV, 44% of their mean size (0.16 eV without RPBE)", "signs": "agree"}, "desorption": {"about": "Whole, by detailed balance with an ideal gas, assuming that every collision sticks with no barrier, on 15 sites a nm². It may react sooner. The adsorbate's atoms vibrate harmonically on a rigid slab, with imaginary modes and those under 50 cm⁻¹ raised to that, which understates the entropy of what is loosely bound.", "°C": [200, 300, 400], "rev-vdW-DF2_zero_point_change_on_adsorbing_eV": 0.02, "free_energy_of_adsorption_at_10_Pa_eV": {"rev-vdW-DF2": [-0.64, -0.39, -0.13], "r²SCAN+rVV10": [-0.79, -0.54, -0.28], "optB88-vdW": [-0.61, -0.35, -0.1], "RPBE": [0.09, 0.34, 0.59]}, "log10_rate_constant_per_s": {"rev-vdW-DF2": [-3.0, 0.4, 2.7], "r²SCAN+rVV10": [-4.6, -1.0, 1.6], "optB88-vdW": [-2.7, 0.7, 3.0], "RPBE": [4.7, 6.8, 8.2], "range": [9.3, 7.8, 6.6], "range_without_RPBE": [1.9, 1.7, 1.4]}}, "in_rev-vdW-DF2": {"bonded": "Al to 2 Al and 1 Sc; H to 1 Al and 1 Sc; I to 1 Sc", "bonds_to_the_slab_Å": {"Al1–Al(s)": [2.61, 2.95], "Al1–Sc(s)": [2.87], "H2–Al(s)": [1.85], "H2–Sc(s)": [2.1], "I4–Sc(s)": [3.1]}, "own_bonds_Å": {"Al1–H2": 1.88, "Al1–H3": 1.58, "Al1–I4": 2.67}, "bader_charge_e": -1.03, "bader_charges_e": {"Al1": 1.2, "H2": -0.87, "H3": -0.68, "I4": -0.68}, "work_function_eV": {"clean": 4.43, "with_it": 4.59}, "d_band_centre_of_the_bonded_atoms_when_clean_eV": 1.95, "largest_move_of_a_slab_atom_Å": 0.18, "wavenumbers_cm-1": "26 35 66 122 228 250 372 485 706 918 1049 1884", "poses_and_their_eV_above_it_on_the_structures_mesh": [["Al to 2 Al and 1 Sc; H to 1 Al and 1 Sc; I to 1 Sc", 0.0], ["Al to 2 Al and 1 Sc; H to 1 Al; I to 1 Sc", 0.04], ["Al to 2 Al and 1 Sc; H to 1 Sc; H to 1 Al", 0.06]], "structure_Å": "Al1 0.00 0.00 2.10; H2 -0.21 1.59 1.12; H3 -1.04 -0.10 3.29; I4 2.28 1.11 2.95; Sc(s) 1.49 1.18 -0.05; Al(s) -1.48 1.17 -0.17; Al(s) 0.12 -1.45 -0.06"}, "doubts": ["Some of these results are doubtful; see the notes after them."], "notes_on_the_results": {"doubts": ["In DFT 2 of its 5 starts didn't stay whole, and the lowest of those became AlH2* + I*, so this minimum may be a high and short-lived one, whose energy is no guide to how strongly the face binds it."]}, "run_times": ["a search for a fragment's poses with the learned potential PET-MAD (68 atoms): 181 s on 16 vCPUs (AMD EPYC).", "relaxations with a learned potential, and not DFT (68 atoms): 13 s on one shared H100.", "rev-vdW-DF2 relaxation of a slab, 6 runs (64 to 68 atoms): 17 to 113 s each on 16 vCPUs (AMD EPYC).", "rev-vdW-DF2 single point on a slab, with a search for lower electronic states, 3 runs (64 to 68 atoms): 14 to 124 s each on 16 vCPUs (AMD EPYC).", "r²SCAN+rVV10 single point on a slab, with a search for lower electronic states, 2 runs (64 to 68 atoms): 59 to 122 s each on 16 vCPUs (AMD EPYC).", "optB88-vdW single point on a slab, with a search for lower electronic states, 2 runs (64 to 68 atoms): 23 to 50 s each on 16 vCPUs (AMD EPYC).", "RPBE single point on a slab, with a search for lower electronic states, 2 runs (64 to 68 atoms): 12 to 29 s each on 16 vCPUs (AMD EPYC).", "rev-vdW-DF2 force constants of an adsorbate by finite differences in the DFT code (68 atoms): 310 s on 16 vCPUs (Intel Xeon)."]}